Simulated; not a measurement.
{"formula": "BaRhBN", "space_group": "P4/nmm", "property": "optical response and colour of a metal", "method": {"name": "r²SCAN", "program": "dft", "known_error": "In our tests on 21 metals, its reflectance near 633 nm missed the measured one by 4 percentage points in the median, but by 19 to 28 in copper, TiN and AuAl₂, and in an earlier test by 38 in VN."}, "notes": ["The spectrum is that of independent particles, without local fields or spin–orbit coupling. The free electrons' damping isn't calculated, but taken as 0.1 eV. The transitions between bands are smeared by 0.1 eV, and their lifetimes, which would smooth peaks and dips, are left out.", "A reflectance is a flat surface's at normal incidence, and the colour is that of its mirror reflection in daylight. They and ε are means over polarisations. The film is free-standing and has that mean ε, and the sunlight is AM1.5G. The sphere is far smaller than the wavelength, and a value for a range is a mean over photon energy.", "The lowest plasmon is taken as the first energy at which ε₁ rises through zero with an ε₂ under 2, or under 5 if that zero is sharp. The strongest peak of energy loss can lie far higher. Over 8 eV ε₁ often grazes zero, so the plasmon can be many eV wide, and another zero could have counted. Its energy hasn't been tested against measurement."], "values": {"unscreened_plasma_energy_of_free_electrons_eV": 3.9, "least_unscreened_plasma_energy_over_polarisations_eV": 0.71, "polarisation_of_plasmon_and_onset": "across c", "lowest_plasmon_eV": 20.83, "interband_onset_eV": null, "reflectance_percent": {"450 nm": 32, "550 nm": 35, "633 nm": 39, "650 nm": 41}, "permittivity_at_633_nm": {"ε1": 4.0, "ε2": 7.5}, "interband_ε2": {"0.5 eV": 6.1, "0.75 eV": 12, "1 eV": 8.1, "1.25 eV": 5.3, "1.5 eV": 7.0, "2 eV": 7.3, "3 eV": 8.3, "5 eV": 4.1}, "colour_CIELAB": {"L*": 66, "a*": 0, "b*": 5, "C*": 5}, "sunlight_absorbed_by_an_opaque_piece_percent": 53, "daylight_through_a_10_nm_film_percent": 47, "width_of_hyperbolic_range_eV": 1.02, "absorption_of_a_small_sphere_in_water_um2_per_um3": {"400 to 700 nm": 23, "700 to 1350 nm": 11}, "mean_interband_ε2_from_800_to_2500_nm": 7.8}, "structure": {"origin_choice": 2, "cell": {"a": 3.929, "c": 8.245}, "sites": [["Ba", "2c", 0.25, 0.25, 0.3316], ["Rh", "2a", 0.75, 0.25, 0], ["B", "2c", 0.25, 0.25, 0.8558], ["N", "2c", 0.25, 0.25, 0.6889]], "relaxed_in": "r²SCAN", "starting_structure": "a calculated one from the Alexandria database"}, "ground_state": {"method": "r²SCAN", "program": "dft", "energy_above_hull_meV_per_atom": 97, "magnetic_order": "none"}, "notes_on_the_results": {"notes": ["The free electrons' plasma energy is 3.90 eV (4.8 across c and 0.7 along c). The plasmon is given for light polarised across c, where the crystal conducts best. That polarisation's ε₁ first rises through zero at 2.11 eV, but with an ε₂ of 6.1 that is too damped to count as a plasmon. The lowest zero that is sharp, or has little loss, is the plasmon at 20.83 eV.", "Up to 8 eV, the mean ε₂ of the transitions between bands has local peaks of 12 at 0.8 eV and 8.6 at 2.6 eV. For light polarised across c, the ε₂ of the transitions between bands is already over 1 at 0.3 eV, the lowest energy that is looked at, so no onset is given. A clear window, in which it stays under 1 just above the plasmon, is looked for only where the plasmon lies under 5 eV.", "At 633 nm, by axis, ε is −1.2 + 6.0i across c and 14 + 11i along c.", "The absorption of a small sphere of it in water has no strong, clear peak between 0.5 and 5 eV, but rises to 48 μm² per μm³ by 5 eV. The sphere's plasmon needs ε₁ near −3.5 and a small ε₂.", "From 0.3 eV, the lowest energy that is looked at, to 1.32 eV the crystal is hyperbolic: ε₁ is negative for one polarisation and positive for another, and in both larger in size than ε₂. The loss matters least at 0.48 eV, where ε is −86 + 27i across c and 14 + 3.4i along c. Its upper end is set by the negative ε₁, and just beyond it ε is −6.5 + 6.7i across c."]}, "run_times": {"this_property": ["r²SCAN single point with independent-particle optics (8 atoms, 486 k-points, 95 bands, k·p interpolation between the k-points): 78 s on 4 vCPUs (Intel Xeon)."]}}